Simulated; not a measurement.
{"formula": "Li2LaPuO2Se2", "space_group": "P4mm", "property": "refractive index and optical absorption", "method": {"name": "r²SCAN by independent particles, moved to HSE06's gap, without excitons, local fields, phonons or spin–orbit coupling", "program": "dft", "known_error": "In our test on PbTe, whose gap spin–orbit coupling nearly closes, this method falsely made it a solar cell of 28% efficiency."}, "notes": ["Spin–orbit coupling, which is left out, splits a partly filled f shell, and may change the gap and this spectrum markedly.", "The onsets share the error of HSE06's gap. We have no test on such magnets, and in our tests on four magnetic dioxides of actinides HSE06 missed the measured gap by 0.3 eV on average.", "The remaining notes are on the crystal's structure and ground state.", "A partly filled 5f shell has several states in r²SCAN, and a calculation can end in one that is up to 0.1 eV per atom above the lowest, with another gap and another ranking of the magnetic orders.", "r²SCAN puts the filled 5f levels of plutonium too high and the empty ones too low, so the real gap may be much wider than r²SCAN's.", "The ground state's two gaps alone don't show whether spin–orbit coupling has inverted the bands.", "With spin–orbit coupling a gap in r²SCAN is usually too narrow, unless the bands are inverted, so it needn't be nearer the real one than the gap without.", "r²SCAN can choose the wrong magnetic order, or give one to a crystal that really has none."], "caution": "Some of these results are doubtful; see the notes after them.", "values": {"refractive_index_at_long_wavelengths": 2.18, "electronic_permittivity": 4.76, "refractive_index_at_589_nm": 2.26, "refractive_index_at_589_nm_by_polarisation": {"across c": 2.3, "along c": 2.19}, "birefringence_at_long_wavelengths": 0.097, "birefringence_at_589_nm": 0.13, "abbe_number": null, "onset_of_direct_absorption_at_1_per_μm_eV": 2.65, "onset_above_band_gap_eV": 0.05, "onset_of_direct_absorption_at_10_per_μm_eV": 4.8, "direct_absorption_at_589_nm_per_μm": 0, "efficiency_of_an_ideal_solar_cell_0.5_μm_thick_by_direct_absorption_percent": 9.0}, "structure": {"cell": {"a": 4.05, "c": 9.022}, "sites": [["Li", "2c", 0.5, 0, 0], ["La", "1a", 0, 0, 0.3699], ["Pu", "1b", 0.5, 0.5, 0.6372], ["O", "2c", 0.5, 0, 0.5079], ["Se", "1a", 0, 0, 0.8302], ["Se", "1b", 0.5, 0.5, 0.1742]], "relaxed_in": "r²SCAN", "starting_structure": "a calculated one from the Open Quantum Materials Database"}, "ground_state": {"method": "r²SCAN", "program": "dft", "energy_above_hull_meV_per_atom": 12, "magnetic_order": "ferromagnetic", "kind_of_order_is_decided_in_this_method": false}, "notes_on_the_results": {"notes": ["Spin–orbit coupling takes much of r²SCAN's gap, so this spectrum, which lacks it, may be far from the real one.", "Every transition is moved up by 1.94 eV, which makes the least direct gap 2.60 eV, as in HSE06. That is also its band gap.", "The transition across r²SCAN's least direct gap, at R, is forbidden or nearly so: its Kane energy 2|p|²/m is under 0.01 eV. No transition at that point up to 3.0 eV higher has a mean Kane energy of 1 eV.", "Some polarisation reaches 1 per μm at 2.63 eV, and at 2.90 eV all of them do, a spread of 0.27 eV. By axis, it is first reached at 2.63 eV across c and 2.90 eV along c.", "Up to 10 eV, the mean ε₂, smoothed by 0.1 eV, has peaks of 0.81 at 3.4 eV, 0.90 at 4.2 eV and 8.7 at 6.9 eV.", "The mean index rises by 0.0927 from 656 to 486 nm, for an Abbe number of 13.6, which doesn't count, since the crystal absorbs at or near those wavelengths.", "Sunlight (AM1.5G) offers 5.0 mA/cm² above the band gap of 2.60 eV, of which a film 500 nm thick on a mirror, with no reflection at its front, absorbs 4.2. With only the radiative loss of a perfect absorber with that gap, a film's efficiency would be 9.0%. That is as uncertain as the absorption near the edge.", "The shift exceeds the gap that it corrects, so the strength of the absorption near the edge is uncertain. Where that absorption is strong, the index is uncertain too, even at long wavelengths. In a magnet one shift for all transitions is crude, and those within an ion's own shell, which colour many such crystals, are missing. Its magnetic order, with its orbitals, has less symmetry than the given structure, and so adds to any difference between polarisations. Domains, or warmth, would average that part out. With Pu, spin–orbit coupling could lower the edge by anything from almost nothing to about 1.2 eV, and no value from this spectrum is corrected for that. If p, d or f levels of Pu form a band edge, spin–orbit coupling mixes them, which can brighten a weak or forbidden transition, though not one that parity forbids, and can shrink the spread between polarisations. r²SCAN misplaces the f levels of La and Pu, so the transitions from or to them are unreliable.", "The order of its spins splits polarisations that the given structure makes alike, so the spread of the onsets is unsure, and the birefringence may owe something to that order.", "The remaining notes are on the crystal's structure and ground state.", "The ground state's moments on plutonium are the spins alone, without the orbital moments that spin–orbit coupling brings. The real moments on plutonium, and their order, may be quite different, or they may vanish.", "The magnetic order is undecided, since an order that lay near or below parallel spins in rougher runs has no final run on this structure.", "A distortion to a lower symmetry shifts atoms by up to 0.01 Å, which is averaged out in the structure that is given."]}, "run_times": {"this_property": ["HSE06 single point with band energies, 2 runs (8 atoms, 75 k-points, bands at 12 k-points, spin-polarised): 2.0 to 3.4 min each on 16 vCPUs.", "PBEsol+U single point, 2 runs (8 atoms, 18 k-points, spin-polarised): 15 to 16 s each on 4 vCPUs (Intel Xeon).", "PBEsol+U search for the lowest filling of the orbitals (8 atoms, 18 k-points, spin-polarised, light settings): 36 s on 4 vCPUs (Intel Xeon).", "r²SCAN single point with independent-particle optics, 2 runs (8 atoms, 252 k-points, spin-polarised): 2.8 min (1 k-point for the optics, 36 empty bands) and 13 min (54 empty bands, k·p interpolation between the k-points) on 4 vCPUs (Intel Xeon).", "Together these used 2.5 vCPU-hours."]}}